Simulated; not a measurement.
{"formula": "CoIn2SnO6", "space_group": "R3", "property": "relaxed structure and formation energy", "method": {"name": "r²SCAN", "program": "dft", "known_error": "On oxides and halides in our tests, it missed measured formation enthalpies by 0.07 eV per atom and volumes by 1% on average."}, "notes": ["A learned potential took the relaxation's first steps, and DFT finished it. No distortion of lower symmetry was looked for, except any that an order of spins or orbitals brings, so the crystal may be unstable against one.", "The values with spin–orbit coupling rest on a further run, with no atom moved and the spins started along c. All the others leave it out.", "The hull is built from a list of measured and predicted phases of these elements, in the same method. Most of those were relaxed by a learned potential and then loosely by DFT, which in a few left the potential's cell as it was.", "In our tests the cohesive energies of 22 transition metals missed by 0.4 eV per atom on average, and a compound carries its elements' errors in proportion.", "A label such as In1 counts that element's sites, in the structure's order.", "Our list of phases has no other structure of this formula, so none was compared.", "Its gap is called direct or indirect in the zone of the magnetic cell, which is twice as large as the crystal's primitive cell and folds its bands.", "r²SCAN can choose the wrong magnetic order, or give one to a crystal that really has none.", "r²SCAN puts the magnetic metals Cr, Fe and Co too low in energy beside many of their compounds, so this crystal's energy above the hull may be too high."], "caution": "Some of these results are doubtful; see the notes after them.", "values": {"formation_energy_eV_per_atom": -1.668, "energy_above_hull_meV_per_atom": 57, "cohesive_energy_eV_per_atom": 4.65, "band_gap_eV": 0.38, "gap_is_direct": true, "least_direct_gap_eV": 0.38, "density_g_per_cm3": 6.96, "volume_Å3_per_atom": 12.01, "magnetic_order": "antiferromagnetic", "kind_of_order_is_decided_in_this_method": true, "net_moment_μB_per_formula_unit": 0.0, "formation_energy_with_spin_orbit_eV_per_atom": -1.664, "band_gap_with_spin_orbit_eV": 0.38, "dimensions_of_bonding": 3, "is_polar": true, "nearest_neighbours_Å": {"Sn–O": 2.04, "Co–O": 2.06, "In–O": 2.12}, "neighbours": {"Co": "6 O (3 at 2.06 and 3 at 2.23 Å) [CoO₆ octahedron, angles 79 to 103°]", "In1": "6 O (3 at 2.12 and 3 at 2.26 Å) [InO₆ octahedron, angles 77 to 107°]", "In2": "6 O (3 at 2.12 and 3 at 2.26 Å) [InO₆ octahedron, angles 75 to 107°]", "Sn": "6 O (3 at 2.04 and 3 at 2.13 Å) [SnO₆ octahedron, angles 81 to 100°]", "O1": "1 Co at 2.06 Å, 2 In at 2.12 and 2.26 Å and 1 Sn at 2.13 Å", "O2": "1 Sn at 2.04 Å, 2 In at 2.12 and 2.26 Å and 1 Co at 2.23 Å"}, "shortest_distances_of_other_pairs_Å": {"In–Sn": 3.02, "Co–In": 3.09, "Co–Sn": 3.87, "In–In": 3.91}, "lowest_mixture_of_other_formulas": [{"formula": "In2O3", "space_group": "Ia-3", "share_of_atoms": 0.5, "formation_energy_eV_per_atom": -1.851, "structure_is_from": "the Materials Project"}, {"formula": "SnO2", "space_group": "P4_2/mnm", "share_of_atoms": 0.3, "formation_energy_eV_per_atom": -1.869, "structure_is_from": "the Materials Project"}, {"formula": "Co3O4", "space_group": "Fd-3m", "share_of_atoms": 0.175, "formation_energy_eV_per_atom": -1.364, "structure_is_from": "the Materials Project"}, {"formula": "Co", "share_of_atoms": 0.025}], "energy_above_that_mixture_meV_per_atom": 57}, "structure": {"cell": {"a": 5.398, "c": 14.278}, "sites": [["Co", "3a", 0, 0, 0], ["In", "3a", 0, 0, 0.2166], ["In", "3a", 0, 0, 0.7178], ["Sn", "3a", 0, 0, 0.5062], ["O", "9b", 0.0139, 0.7125, 0.6052], ["O", "9b", 0.0209, 0.3125, 0.1068]], "relaxed_in": "r²SCAN", "before_relaxation": {"source": "a calculated one from the Alexandria database", "space_group": "R3", "cell": {"a": 5.466, "c": 14.491}, "sites": [["Co", "3a", 0, 0, 0], ["In", "3a", 0, 0, 0.2164], ["In", "3a", 0, 0, 0.7171], ["Sn", "3a", 0, 0, 0.5058], ["O", "9b", 0.0143, 0.7124, 0.6048], ["O", "9b", 0.0205, 0.3116, 0.1063]]}}, "notes_on_the_results": {"notes": ["The formation energy is relative to ferromagnetic fcc Co (lower in r²SCAN than its usual form), tetragonal In, grey Sn and O₂ molecules.", "Without a U, the gap in r²SCAN of a compound with moments on an open d shell can be several times too narrow."]}, "run_times": {"relaxation_and_ground_state": ["The learned potential PET-OMat, first guess at the structure, which DFT may not use (10 atoms): 9 s on 4 vCPUs (AMD EPYC).", "r²SCAN single point, 5 runs (10 atoms): from 15 s (162 k-points, light settings) to 71 s (7×7×7 k-mesh, spin-polarised) on 4 vCPUs, summing to 3.5 min.", "r²SCAN single point, 6 runs (spin-polarised): from 14 s (20 atoms, 81 k-points, light settings) to 1.8 min (20 atoms, 200 k-points) on 16 vCPUs, summing to 4.6 min.", "r²SCAN relaxation (10 atoms, 162 k-points, spin-polarised, 6 steps): 59 s on 16 vCPUs (AMD EPYC).", "r²SCAN single point with band energies, 2 runs (20 atoms, 200 k-points, spin-polarised): 2.6 min (bands at 7 k-points) and 5.8 min (bands at 274 k-points) on 16 vCPUs (Intel Xeon).", "r²SCAN+SOC single point with band energies (20 atoms, 60 k-points, bands at 12 k-points): 3.8 min on 16 vCPUs (Intel Xeon).", "Together these used 5.0 vCPU-hours."]}}